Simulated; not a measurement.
{"series": "The resistivity of foreign atoms between the sites of Ru2Si", "what_changes": "the foreign element", "about": "These values are gathered from the members' own records, and the series may have further members that aren't given here. A pair of members is compared in the methods that have both. The methods disagree on it if two put it in opposite orders, each by more than any stated margin, and it's otherwise too close to tell if one is within that margin. Signs are counted likewise. A percentage is null where the mean size is within the margin. Agreement between methods doesn't show that they're right.", "quantities": [{"quantity": "the added resistivity in the dilute limit, in µΩ·cm per at.%, as a mean over directions", "methods_and_checks": ["The cold residual resistivity of a lone relaxed defect, by plane-wave PAW DFT, with no spin–orbit coupling. This method passed its lab check on elemental metals. The main method differed from the measured residual resistivities of 67 solutes and vacancies, in 12 elemental metals, by 30% on average, where our limit for passing is 35%. The 6 vacancies were off by a factor of 1.6 on average (5 too high), and the 12 solutes in cobalt by a factor of 1.6 on average (11 too low). The worst was a magnetic solute, too low by a factor of 4.9 in r²SCAN, but within a quarter in three other functionals. The main method differed from 6 less certain values, among them Ru's only two, by a factor of 2.3 on average. We found no measurement for Rh, Ir or a compound."], "members": [{"member": "C", "r²SCAN": 23.0, "PBEsol": 22.0, "RPBE": 22.7, "LAK": 24.4}, {"member": "N", "r²SCAN": 29.9, "PBEsol": 28.9, "RPBE": 29.4, "LAK": 31.4}, {"member": "O", "r²SCAN": 35.1, "PBEsol": 33.6, "RPBE": 34.4, "LAK": 37.1}, {"member": "Cl", "note": "A host atom has moved 0.93 Å from its site, so the name says only how the defect began, and the method is less reliable for it. Its r²SCAN energy of formation is about 0.4 eV lower than in the small cell, and so may not have converged.", "r²SCAN": 53.3, "PBEsol": 51.9, "RPBE": 52.9, "LAK": 55.3}], "agreement": {"margin": 0.1, "all methods": {"on_each_member's_sign": {"agree": 4, "disagree": 0}, "on_each_pair's_order": {"agree": 6, "disagree": 0}}, "PBEsol against r²SCAN": {"on_each_member's_sign": {"agree": 4, "disagree": 0}, "on_each_pair's_order": {"agree": 6, "disagree": 0}, "mean_difference": -1.22, "mean_absolute_difference_as_percent_of_the_mean_size": 3.5, "mean_absolute_difference_in_changes_between_members_as_percent_of_their_mean_size": 2.0}, "RPBE against r²SCAN": {"on_each_member's_sign": {"agree": 4, "disagree": 0}, "on_each_pair's_order": {"agree": 6, "disagree": 0}, "mean_difference": -0.475, "mean_absolute_difference_as_percent_of_the_mean_size": 1.3, "mean_absolute_difference_in_changes_between_members_as_percent_of_their_mean_size": 1.4}, "LAK against r²SCAN": {"on_each_member's_sign": {"agree": 4, "disagree": 0}, "on_each_pair's_order": {"agree": 6, "disagree": 0}, "mean_difference": 1.72, "mean_absolute_difference_as_percent_of_the_mean_size": 4.9, "mean_absolute_difference_in_changes_between_members_as_percent_of_their_mean_size": 2.4}}}]}